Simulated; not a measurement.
{"formula": "CuHg2AlTe4", "space_group": "Pmn2_1", "property": "surface energy and band edges", "of": {"face": "(1 0 0)", "terminations": ["Hg2Te2, with CuAlTe2 at 2.19 Å beneath it as cut", "CuAlTe2, with Hg2Te2 at 2.19 Å beneath it as cut"]}, "method": {"name": "r²SCAN+rVV10 on a slab, with HSE06 for the band edges that are marked so", "program": "dft", "known_error": "In our tests on ten faces, ionisation energies were on average 0.4 eV off in HSE06 and 0.8 in r²SCAN, and up to 1.1 and 1.7 too low (MgO), and seven faces' affinities 0.3 and 0.4 eV off on average, and up to 0.9 and 1.2; the surface energy is untested."}, "notes": ["The cut breaks 3.6 Hg–Te (2.82 Å), 1.8 Al–Te (2.64 Å) and 1.8 Cu–Te (2.59 Å) bonds per nm², for the two new faces together.", "The slab's two sides differ, so its energy and stress are their means, and any pair of numbers is in the order of the terminations.", "The slab is bare and stoichiometric. A learned potential (PET-OMat) chose its cut and starting positions, from which r²SCAN+rVV10 relaxed it, with its middle held. A reconstruction may have been missed.", "The remaining notes are on the crystal's structure and ground state.", "The ground state's two gaps alone don't show whether spin–orbit coupling has inverted the bands.", "r²SCAN+rVV10 puts Cu's and Ag's filled d levels too high, so such a compound's gap is typically 0.6 to 1.1 eV too narrow, and can close.", "With spin–orbit coupling a gap in r²SCAN+rVV10 is usually too narrow, unless the bands are inverted, so it needn't be nearer the real one than the gap without."], "caution": "Some of these results are doubtful; see the notes after them.", "values": {"mean_surface_energy_J_per_m2": 0.34, "ionisation_energy_eV": [4.86, 4.87], "electron_affinity_eV": [4.34, 4.36], "ionisation_energy_hse06_eV": [5.16, 5.17], "electron_affinity_hse06_eV": [4.15, 4.16], "mean_tensile_surface_stress_averaged_over_directions_N_per_m": 0.3, "outer_atoms_move_out_from_slab_middle_A": [{"Te": {"least": -0.06, "greatest": 0.27}, "Hg": {"least": -0.61, "greatest": -0.48}}, {"Cu": -0.67, "Al": -0.64, "Te": 0.27}]}, "structure": {"cell": {"a": 8.758, "b": 7.67, "c": 7.291}, "sites": [["Cu", "2a", 0, 0.1577, 0], ["Hg", "4b", 0.2475, 0.3282, 0.4918], ["Al", "2a", 0, 0.8324, 0.4999], ["Te", "2a", 0, 0.1446, 0.6475], ["Te", "2a", 0, 0.8524, 0.1398], ["Te", "4b", 0.244, 0.3191, 0.1053]], "relaxed_in": "r²SCAN+rVV10", "starting_structure": "a calculated one from the Alexandria database", "slab": {"atoms": 48, "thickness_A": 26.3, "surface_cell": {"a": 7.29, "b": 7.67, "gamma": 90.0}}}, "ground_state": {"method": "r²SCAN+rVV10", "program": "dft", "energy_above_hull_meV_per_atom": 7, "magnetic_order": "none"}, "notes_on_the_results": {"notes": ["The values leave out spin–orbit coupling, which takes the crystal's gap from 0.52 to 0.33 eV, and can move both band edges. If it inverts the bands, the real face may have states that cross the gap."]}, "run_times": {"this_property": ["The learned potential PET-OMat, first guess at the structure, which DFT may not use (16 atoms): 9 s on 4 vCPUs (AMD EPYC).", "The learned potential PET-OMat, screening and relaxations of candidate slabs, 3 runs (at most 128 atoms): from 40 s (1 face) to 8.5 min (13 faces) on 16 vCPUs (AMD EPYC), summing to 10 min.", "r²SCAN+rVV10 relaxation in a fixed cell, 3 runs (32 atoms, cell with vacuum, 5 steps): from 99 s (12 k-points) to 7.9 min (8 k-points) on 4 vCPUs, summing to 14 min.", "r²SCAN+rVV10 relaxation in a fixed cell, 5 runs (cell with vacuum): from 51 s (32 atoms, 12 k-points, 6 steps) to 95 s (48 atoms, 8 k-points, 6 steps) on 16 vCPUs (AMD EPYC), summing to 6.0 min.", "r²SCAN+rVV10 single point, 7 runs: from 38 s (16 atoms, 72 k-points) to 1.8 min (32 atoms, 12 k-points, cell with vacuum) on 4 vCPUs, summing to 7.4 min.", "r²SCAN+rVV10 single point, 9 runs (cell with vacuum): from 16 s (32 atoms, 6 k-points) to 75 s (48 atoms, 16 k-points) on 16 vCPUs, summing to 6.7 min.", "r²SCAN+rVV10 single point with band energies, 4 runs (48 atoms, cell with vacuum): from 1.7 min (12 k-points, bands at 14 k-points) to 2.5 min (16 k-points, bands at 20 k-points) on 16 vCPUs (AMD EPYC), summing to 7.8 min.", "r²SCAN+rVV10 single point with band energies, 2 runs (16 atoms, bands at 1 k-point): 30 s (36 k-points) and 35 s (54 k-points) on 4 vCPUs (AMD EPYC).", "HSE06 single point with band energies (16 atoms, 36 k-points, bands at 1 k-point): 33 s on 32 vCPUs (AMD EPYC).", "HSE06 single point (16 atoms, 36 k-points): 2.7 min on 32 vCPUs (AMD EPYC).", "HSE06 single point, 4 runs (32 atoms, cell with vacuum): from 98 s to 3.2 min (both of those: 6 k-points) on 16 vCPUs (AMD EPYC), summing to 9.8 min.", "Together these used 14 vCPU-hours.", "These runs were for 4 cuts of its faces together."]}}